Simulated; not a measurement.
{"material": "amorphous Sn₀.₇Si₀.₃O₂ on GaN", "family": "amorphous insulators on GaN and silicon carbide", "design": {"channel": "GaN", "host": "Sn", "guest": "Si", "share": 0.3, "nitrogen": 0}, "what": "one periodic stack of amorphous Sn₀.₇Si₀.₃O₂ and GaN(0001), with two interfaces", "formula": "Ga120Sn28H18N120O89Si12", "method": "Quenched from the melt with the learned potential PET-MAD, and partly relaxed in r²SCAN with the channel's inner planes held. The barriers use this stack's line-up, HSE06 edges for the channel, and dielectric-dependent PBE0 edges for the vibrating glass. The channel is two mirrored halves, whose backs are capped with hydrogen and face each other across a gap.", "check_against_measurements": {"summary": "Barriers for holes were compared with 18 photoemission values from three groups, mostly of simple oxides on GaN. A change of insulator within one group's values was 0.63 eV off, against 1.03 eV for predicting no change, but among the metal oxides alone it was hardly better than predicting no change. Barriers for electrons failed the same check (1.6 eV off, no better than no change), and oxynitrides, the interface's own dipole and the other properties are unchecked.", "properties": {"barrier for holes": {"bar": "missed, with an error in a change of 0.63 eV, where 0.5 was allowed and predicting no change gives 1.03", "least_change_taken_as_resolved": "0.65 eV"}}, "failed": {"barrier for electrons": "an error in a change of 1.63 eV, against a bar of 0.50 and 1.60 for predicting no change"}}, "known_limit": "Against 12 measured cases on GaN and SiC, ten of this method's conduction edges were within about 0.8 eV, as often high as low. MgO's was about 3 eV too low, and that of an oxide of Al and Ti 1.5 eV too high. So a change in the barrier for electrons between insulators was no better than predicting none.", "caveats": ["By our own rule, a cell is partly crystallised if its cations' strongest Bragg peak is over half a perfect crystal's. Glassy ones have 0.15 to 0.4 of it, and some lie between.", "The hybrid's gaps of these glasses can miss those of real films by about 2 eV either way. Silica's is 9.9 eV against a measured 8.9 (Afanas'ev and Stesmans, 2000), and MgO's barriers on GaN are 2.3 eV for holes and 0.1 for electrons, against a measured 1.2 and 2.8 (Supardan and colleagues, 2019)."], "quench_ps": 14.4, "partly_crystallised": false, "strongest_bragg_peak_of_the_cations": 0.359, "barriers_ev": {"electrons": -0.902, "holes": 2.148}, "r2scan_gap_at_one_k_point_ev": 1.361, "largest_force_left_ev_angstrom": 0.062, "structure_from_learned_potential": {"lattice_angstrom": [[9.567, 5.524, 0.0], [-9.567, 5.524, 0.0], [0.0, 0.0, 48.593]], "sites_fractional": [["Ga", 0.002, 0.5004, 0.5757], ["Ga", 0.16, 0.8281, 0.5764], ["Ga", 0.0057, 0.0067, 0.5802], ["Ga", 0.172, 0.3382, 0.5747], ["Ga", 0.3333, 0.6706, 0.5779], ["Ga", 0.3375, 0.17, 0.5771], ["Ga", 0.4999, 0.5048, 0.5793], ["Ga", 0.6665, 0.8404, 0.5774], ["Ga", 0.5051, 0.0055, 0.5736], ["Ga", 0.6692, 0.3354, 0.5791], ["Ga", 0.8341, 0.672, 0.5769], ["Ga", 0.8428, 0.1772, 0.5803], ["N", 0.1685, 0.6692, 0.5634], ["N", 0.3303, 0.9977, 0.5641], ["N", 0.1711, 0.1697, 0.564], ["N", 0.339, 0.5077, 0.5638], ["N", 0.4995, 0.8343, 0.5631], ["N", 0.5028, 0.3397, 0.565], ["N", 0.6669, 0.6705, 0.5651], ["N", 0.8378, 0.0062, 0.5662], ["N", 0.6761, 0.1742, 0.5636], ["N", 0.8344, 0.5049, 0.5649], ["N", 0.9989, 0.8377, 0.5639], ["N", 0.0037, 0.3352, 0.5623], ["Ga", 0.1674, 0.667, 0.5237], ["Ga", 0.3323, 0.9995, 0.5239], ["Ga", 0.1668, 0.1663, 0.5242], ["Ga", 0.3347, 0.5015, 0.524], ["Ga", 0.4997, 0.8326, 0.5236], ["Ga", 0.5007, 0.3347, 0.5247], ["Ga", 0.6662, 0.6668, 0.5246], ["Ga", 0.8348, 0.0019, 0.5254], ["Ga", 0.6698, 0.169, 0.5241], ["Ga", 0.833, 0.5003, 0.5245], ["Ga", 0.9996, 0.8344, 0.5241], ["Ga", 0.9996, 0.3327, 0.5234], ["N", 0.0, 0.5, 0.5108], ["N", 0.1667, 0.8333, 0.5108], ["N", 0.0, 0.0, 0.5108], ["N", 0.1667, 0.3333, 0.5108], ["N", 0.3333, 0.6667, 0.5108], ["N", 0.3333, 0.1667, 0.5108], ["N", 0.5, 0.5, 0.5108], ["N", 0.6667, 0.8333, 0.5108], ["N", 0.5, 0.0, 0.5108], ["N", 0.6667, 0.3333, 0.5108], ["N", 0.8333, 0.6667, 0.5108], ["N", 0.8333, 0.1667, 0.5108], ["Ga", 0.0, 0.5, 0.4705], ["Ga", 0.1667, 0.8333, 0.4705], ["Ga", 0.0, 0.0, 0.4705], ["Ga", 0.1667, 0.3333, 0.4705], ["Ga", 0.3333, 0.6667, 0.4705], ["Ga", 0.3333, 0.1667, 0.4705], ["Ga", 0.5, 0.5, 0.4705], ["Ga", 0.6667, 0.8333, 0.4705], ["Ga", 0.5, 0.0, 0.4705], ["Ga", 0.6667, 0.3333, 0.4705], ["Ga", 0.8333, 0.6667, 0.4705], ["Ga", 0.8333, 0.1667, 0.4705], ["N", 0.1667, 0.6667, 0.4573], ["N", 0.3333, 1.0, 0.4573], ["N", 0.1667, 0.1667, 0.4573], ["N", 0.3333, 0.5, 0.4573], ["N", 0.5, 0.8333, 0.4573], ["N", 0.5, 0.3333, 0.4573], ["N", 0.6667, 0.6667, 0.4573], ["N", 0.8333, 1.0, 0.4573], ["N", 0.6667, 0.1667, 0.4573], ["N", 0.8333, 0.5, 0.4573], ["N", 0.0, 0.8333, 0.4573], ["N", 1.0, 0.3333, 0.4573], ["Ga", 0.1667, 0.6667, 0.4171], ["Ga", 0.3333, 1.0, 0.4171], ["Ga", 0.1667, 0.1667, 0.4171], ["Ga", 0.3333, 0.5, 0.4171], ["Ga", 0.5, 0.8333, 0.4171], ["Ga", 0.5, 0.3333, 0.4171], ["Ga", 0.6667, 0.6667, 0.4171], ["Ga", 0.8333, 1.0, 0.4171], ["Ga", 0.6667, 0.1667, 0.4171], ["Ga", 0.8333, 0.5, 0.4171], ["Ga", 0.0, 0.8333, 0.4171], ["Ga", 1.0, 0.3333, 0.4171], ["N", 0.0, 0.5, 0.4039], ["N", 0.1667, 0.8333, 0.4039], ["N", 0.0, 0.0, 0.4039], ["N", 0.1667, 0.3333, 0.4039], ["N", 0.3333, 0.6667, 0.4039], ["N", 0.3333, 0.1667, 0.4039], ["N", 0.5, 0.5, 0.4039], ["N", 0.6667, 0.8333, 0.4039], ["N", 0.5, 0.0, 0.4039], ["N", 0.6667, 0.3333, 0.4039], ["N", 0.8333, 0.6667, 0.4039], ["N", 0.8333, 0.1667, 0.4039], ["Ga", 0.0, 0.5, 0.3636], ["Ga", 0.1667, 0.8333, 0.3636], ["Ga", 0.0, 0.0, 0.3636], ["Ga", 0.1667, 0.3333, 0.3636], ["Ga", 0.3333, 0.6667, 0.3636], ["Ga", 0.3333, 0.1667, 0.3636], ["Ga", 0.5, 0.5, 0.3636], ["Ga", 0.6667, 0.8333, 0.3636], ["Ga", 0.5, 0.0, 0.3636], ["Ga", 0.6667, 0.3333, 0.3636], ["Ga", 0.8333, 0.6667, 0.3636], ["Ga", 0.8333, 0.1667, 0.3636], ["N", 0.1667, 0.6667, 0.3504], ["N", 0.3333, 1.0, 0.3504], ["N", 0.1667, 0.1667, 0.3504], ["N", 0.3333, 0.5, 0.3504], ["N", 0.5, 0.8333, 0.3504], ["N", 0.5, 0.3333, 0.3504], ["N", 0.6667, 0.6667, 0.3504], ["N", 0.8333, 1.0, 0.3504], ["N", 0.6667, 0.1667, 0.3504], ["N", 0.8333, 0.5, 0.3504], ["N", 0.0, 0.8333, 0.3504], ["N", 1.0, 0.3333, 0.3504], ["H", 0.3333, 1.0, 0.3294], ["H", 0.1667, 0.1667, 0.3294], ["H", 0.3333, 0.5, 0.3294], ["H", 0.5, 0.8333, 0.3294], ["H", 0.6667, 0.6667, 0.3294], ["H", 0.6667, 0.1667, 0.3294], ["H", 0.8333, 0.5, 0.3294], ["H", 0.0, 0.8333, 0.3294], ["H", 1.0, 0.3333, 0.3294], ["Ga", 0.995, 0.4979, 0.9987], ["Ga", 0.1647, 0.8318, 0.9999], ["Ga", 0.9982, 0.9989, 0.0016], ["Ga", 0.1688, 0.3327, 0.0005], ["Ga", 0.3281, 0.6624, 0.0005], ["Ga", 0.3264, 0.1656, 0.9974], ["Ga", 0.4976, 0.5034, 0.9981], ["Ga", 0.6691, 0.8325, 0.0008], ["Ga", 0.4951, 0.9947, 0.9995], ["Ga", 0.6585, 0.3255, 0.9974], ["Ga", 0.8296, 0.6586, 0.0019], ["Ga", 0.8335, 0.1669, 0.0016], ["N", 0.1632, 0.6655, 0.0132], ["N", 0.3307, 0.9998, 0.013], ["N", 0.1636, 0.1625, 0.0138], ["N", 0.3345, 0.5027, 0.0141], ["N", 0.4993, 0.8296, 0.0123], ["N", 0.4937, 0.3336, 0.0112], ["N", 0.6652, 0.6652, 0.0136], ["N", 0.8325, 0.9981, 0.0147], ["N", 0.6625, 0.1617, 0.0129], ["N", 0.8253, 0.4895, 0.0136], ["N", 0.9971, 0.8303, 0.013], ["N", 0.0022, 0.3348, 0.013], ["Ga", 0.166, 0.6663, 0.0531], ["Ga", 0.333, 0.0005, 0.0528], ["Ga", 0.1673, 0.1664, 0.0534], ["Ga", 0.3343, 0.5007, 0.0535], ["Ga", 0.4999, 0.833, 0.0529], ["Ga", 0.4991, 0.3335, 0.0519], ["Ga", 0.6658, 0.666, 0.0534], ["Ga", 0.8334, 0.9997, 0.054], ["Ga", 0.6658, 0.1664, 0.0529], ["Ga", 0.832, 0.4974, 0.0532], ["Ga", 0.0001, 0.8331, 0.0534], ["Ga", 0.0011, 0.3343, 0.053], ["N", 0.0, 0.5, 0.0666], ["N", 0.1667, 0.8333, 0.0666], ["N", 0.0, 0.0, 0.0666], ["N", 0.1667, 0.3333, 0.0666], ["N", 0.3333, 0.6667, 0.0666], ["N", 0.3333, 0.1667, 0.0666], ["N", 0.5, 0.5, 0.0666], ["N", 0.6667, 0.8333, 0.0666], ["N", 0.5, 0.0, 0.0666], ["N", 0.6667, 0.3333, 0.0666], ["N", 0.8333, 0.6667, 0.0666], ["N", 0.8333, 0.1667, 0.0666], ["Ga", 0.0, 0.5, 0.1069], ["Ga", 0.1667, 0.8333, 0.1069], ["Ga", 0.0, 0.0, 0.1069], ["Ga", 0.1667, 0.3333, 0.1069], ["Ga", 0.3333, 0.6667, 0.1069], ["Ga", 0.3333, 0.1667, 0.1069], ["Ga", 0.5, 0.5, 0.1069], ["Ga", 0.6667, 0.8333, 0.1069], ["Ga", 0.5, 0.0, 0.1069], ["Ga", 0.6667, 0.3333, 0.1069], ["Ga", 0.8333, 0.6667, 0.1069], ["Ga", 0.8333, 0.1667, 0.1069], ["N", 0.1667, 0.6667, 0.1201], ["N", 0.3333, 1.0, 0.1201], ["N", 0.1667, 0.1667, 0.1201], ["N", 0.3333, 0.5, 0.1201], ["N", 0.5, 0.8333, 0.1201], ["N", 0.5, 0.3333, 0.1201], ["N", 0.6667, 0.6667, 0.1201], ["N", 0.8333, 1.0, 0.1201], ["N", 0.6667, 0.1667, 0.1201], ["N", 0.8333, 0.5, 0.1201], ["N", 0.0, 0.8333, 0.1201], ["N", 1.0, 0.3333, 0.1201], ["Ga", 0.1667, 0.6667, 0.1603], ["Ga", 0.3333, 1.0, 0.1603], ["Ga", 0.1667, 0.1667, 0.1603], ["Ga", 0.3333, 0.5, 0.1603], ["Ga", 0.5, 0.8333, 0.1603], ["Ga", 0.5, 0.3333, 0.1603], ["Ga", 0.6667, 0.6667, 0.1603], ["Ga", 0.8333, 1.0, 0.1603], ["Ga", 0.6667, 0.1667, 0.1603], ["Ga", 0.8333, 0.5, 0.1603], ["Ga", 0.0, 0.8333, 0.1603], ["Ga", 1.0, 0.3333, 0.1603], ["N", 0.0, 0.5, 0.1735], ["N", 0.1667, 0.8333, 0.1735], ["N", 0.0, 0.0, 0.1735], ["N", 0.1667, 0.3333, 0.1735], ["N", 0.3333, 0.6667, 0.1735], ["N", 0.3333, 0.1667, 0.1735], ["N", 0.5, 0.5, 0.1735], ["N", 0.6667, 0.8333, 0.1735], ["N", 0.5, 0.0, 0.1735], ["N", 0.6667, 0.3333, 0.1735], ["N", 0.8333, 0.6667, 0.1735], ["N", 0.8333, 0.1667, 0.1735], ["Ga", 0.0, 0.5, 0.2138], ["Ga", 0.1667, 0.8333, 0.2138], ["Ga", 0.0, 0.0, 0.2138], ["Ga", 0.1667, 0.3333, 0.2138], ["Ga", 0.3333, 0.6667, 0.2138], ["Ga", 0.3333, 0.1667, 0.2138], ["Ga", 0.5, 0.5, 0.2138], ["Ga", 0.6667, 0.8333, 0.2138], ["Ga", 0.5, 0.0, 0.2138], ["Ga", 0.6667, 0.3333, 0.2138], ["Ga", 0.8333, 0.6667, 0.2138], ["Ga", 0.8333, 0.1667, 0.2138], ["N", 0.1667, 0.6667, 0.227], ["N", 0.3333, 1.0, 0.227], ["N", 0.1667, 0.1667, 0.227], ["N", 0.3333, 0.5, 0.227], ["N", 0.5, 0.8333, 0.227], ["N", 0.5, 0.3333, 0.227], ["N", 0.6667, 0.6667, 0.227], ["N", 0.8333, 1.0, 0.227], ["N", 0.6667, 0.1667, 0.227], ["N", 0.8333, 0.5, 0.227], ["N", 0.0, 0.8333, 0.227], ["N", 1.0, 0.3333, 0.227], ["H", 0.3333, 1.0, 0.248], ["H", 0.1667, 0.1667, 0.248], ["H", 0.3333, 0.5, 0.248], ["H", 0.5, 0.8333, 0.248], ["H", 0.6667, 0.6667, 0.248], ["H", 0.6667, 0.1667, 0.248], ["H", 0.8333, 0.5, 0.248], ["H", 0.0, 0.8333, 0.248], ["H", 1.0, 0.3333, 0.248], ["O", 0.7559, 0.504, 0.8365], ["O", 0.664, 0.0048, 0.8682], ["O", 0.3011, 0.9665, 0.9188], ["Sn", 0.1086, 0.6131, 0.7372], ["Sn", 0.1774, 0.2681, 0.8895], ["Si", 0.3527, 0.1798, 0.8391], ["Sn", 0.6267, 0.9041, 0.9051], ["O", 0.1287, 0.6588, 0.9149], ["O", 0.7105, 0.1192, 0.7104], ["O", 0.8966, 0.1466, 0.6729], ["Sn", 0.9567, 0.0029, 0.6709], ["Si", 0.5399, 0.4148, 0.9015], ["O", 0.0248, 0.2579, 0.816], ["Si", 0.8312, 0.4123, 0.8368], ["O", 0.4965, 0.5325, 0.6179], ["O", 0.1712, 0.1269, 0.6648], ["O", 0.0254, 0.4775, 0.7676], ["Sn", 0.4889, 0.8638, 0.6372], ["Si", 0.8592, 0.4004, 0.7738], ["O", 0.4901, 0.2548, 0.6673], ["O", 0.5875, 0.7397, 0.7165], ["O", 0.6492, 0.7381, 0.9042], ["O", 0.7113, 0.0372, 0.8119], ["O", 0.7513, 0.2654, 0.8538], ["O", 0.5356, 0.7693, 0.7824], ["Sn", 0.8438, 0.1093, 0.8432], ["O", 0.6165, 0.2834, 0.9614], ["O", 0.8459, 0.3641, 0.8065], ["O", 0.6739, 0.5128, 0.9198], ["O", 0.4063, 0.1583, 0.7603], ["O", 0.3579, 0.9621, 0.6478], ["O", 0.2778, 0.331, 0.7884], ["Sn", 0.8193, 0.5003, 0.684], ["O", 0.6669, 0.3257, 0.6158], ["Si", 0.5932, 0.4694, 0.838], ["Si", 0.0406, 0.3692, 0.6259], ["O", 0.1476, 0.3914, 0.9184], ["O", 0.8255, 0.0127, 0.9189], ["O", 0.9948, 0.4961, 0.8485], ["O", 0.9857, 0.9951, 0.7118], ["O", 0.3004, 0.6511, 0.7374], ["O", 0.4374, 0.9459, 0.7414], ["Sn", 0.1327, 0.4463, 0.8316], ["Sn", 0.3285, 0.4924, 0.9419], ["O", 0.2109, 0.2364, 0.7261], ["Si", 0.3877, 0.0533, 0.7362], ["O", 0.4591, 0.9602, 0.9621], ["O", 0.5424, 0.0198, 0.6101], ["O", 0.2422, 0.3359, 0.9672], ["Sn", 0.299, 0.7969, 0.9375], ["Sn", 0.0604, 0.4772, 0.8939], ["Si", 0.8528, 0.0178, 0.9511], ["O", 0.4926, 0.5219, 0.7595], ["O", 0.043, 0.0157, 0.6167], ["O", 0.7719, 0.8449, 0.6656], ["O", 0.4871, 0.7014, 0.659], ["O", 0.1464, 0.8157, 0.9615], ["O", 0.5702, 0.5844, 0.8222], ["O", 0.4845, 0.3697, 0.7177], ["O", 0.3755, 0.4413, 0.6777], ["Sn", 0.337, 0.2409, 0.6891], ["Sn", 0.562, 0.5655, 0.7009], ["O", 0.5884, 0.0707, 0.9131], ["O", 0.8061, 0.626, 0.9649], ["Sn", 0.4753, 0.1292, 0.9395], ["O", 0.3206, 0.0642, 0.7088], ["O", 0.7614, 0.6022, 0.7148], ["O", 0.3003, 0.6415, 0.962], ["Sn", 0.1272, 0.9676, 0.9357], ["O", 0.5591, 0.4643, 0.87], ["Sn", 0.5804, 0.1402, 0.876], ["Sn", 0.4987, 0.8033, 0.7429], ["Sn", 0.5331, 0.1645, 0.6377], ["Si", 0.0467, 0.1168, 0.7344], ["O", 0.3389, 0.6853, 0.6163], ["O", 0.1226, 0.4299, 0.6553], ["O", 0.3884, 0.4011, 0.9111], ["O", 0.2104, 0.4738, 0.8691], ["O", 0.0513, 0.0622, 0.7653], ["O", 0.5197, 0.572, 0.9609], ["Sn", 0.3241, 0.5162, 0.6425], ["Sn", 0.931, 0.5938, 0.935], ["O", 0.7958, 0.7761, 0.7743], ["O", 0.3034, 0.119, 0.96], ["O", 0.9408, 0.5925, 0.6527], ["O", 0.0248, 0.4928, 0.6119], ["O", 0.6665, 0.5532, 0.6672], ["O", 0.027, 0.856, 0.6583], ["Sn", 0.1096, 0.1398, 0.8028], ["O", 0.621, 0.0509, 0.6595], ["O", 0.9415, 0.7808, 0.9243], ["O", 0.8774, 0.449, 0.9043], ["O", 0.124, 0.0943, 0.9081], ["O", 0.7079, 0.9815, 0.7531], ["O", 0.8338, 0.6966, 0.6167], ["O", 0.9927, 0.0082, 0.9619], ["O", 0.2413, 0.0822, 0.8156], ["Sn", 0.7133, 0.6923, 0.9379], ["O", 0.9532, 0.1931, 0.7365], ["O", 0.0634, 0.761, 0.7469], ["O", 0.2809, 0.5868, 0.8095], ["O", 0.8451, 0.1431, 0.9651], ["O", 0.3572, 0.1563, 0.6145], ["O", 0.9611, 0.5102, 0.7105], ["O", 0.4913, 0.3147, 0.8252], ["Si", 0.7881, 0.1401, 0.7394], ["O", 0.9077, 0.2196, 0.6164], ["Sn", 0.7503, 0.9106, 0.79], ["Sn", 0.4321, 0.5633, 0.7944], ["Si", 0.9738, 0.7272, 0.6357], ["O", 0.7229, 0.859, 0.9626], ["O", 0.4121, 0.0897, 0.8547], ["Sn", 0.6645, 0.6946, 0.6391], ["O", 0.7699, 0.3086, 0.6718], ["O", 0.4272, 0.7666, 0.9138], ["O", 0.7921, 0.4985, 0.7685], ["O", 0.518, 0.2551, 0.9026], ["O", 0.2692, 0.2443, 0.8561], ["O", 0.111, 0.7981, 0.6146], ["O", 0.771, 0.2522, 0.7578], ["O", 0.1848, 0.3689, 0.6122], ["Si", 0.7589, 0.1582, 0.6781], ["Sn", 0.8592, 0.6806, 0.7505], ["O", 0.9865, 0.2284, 0.8714], ["Sn", 0.3746, 0.319, 0.7538], ["Sn", 0.2009, 0.0022, 0.636], ["O", 0.6465, 0.8365, 0.6151], ["O", 0.9189, 0.9918, 0.8194], ["O", 0.9784, 0.4932, 0.9621]]}, "structure_after_r2scan": {"lattice_angstrom": [[9.567, 5.524, 0.0], [-9.567, 5.524, 0.0], [0.0, 0.0, 48.593]], "sites_fractional": [["Ga", 0.0023, 0.5, 0.5756], ["Ga", 0.1602, 0.8276, 0.5762], ["Ga", 0.0061, 0.0061, 0.58], ["Ga", 0.1721, 0.3379, 0.5745], ["Ga", 0.3338, 0.6705, 0.5776], ["Ga", 0.3376, 0.1694, 0.577], ["Ga", 0.4999, 0.504, 0.579], ["Ga", 0.6671, 0.84, 0.5773], ["Ga", 0.5051, 0.0046, 0.5733], ["Ga", 0.6693, 0.3343, 0.5791], ["Ga", 0.8345, 0.6714, 0.5768], ["Ga", 0.8433, 0.1766, 0.5801], ["N", 0.1688, 0.6687, 0.5634], ["N", 0.3303, 0.9974, 0.5642], ["N", 0.1713, 0.1694, 0.5642], ["N", 0.3392, 0.5074, 0.5638], ["N", 0.5003, 0.8339, 0.5631], ["N", 0.503, 0.3389, 0.5651], ["N", 0.6673, 0.6702, 0.5653], ["N", 0.8383, 0.0057, 0.5662], ["N", 0.6762, 0.1734, 0.5637], ["N", 0.8343, 0.5041, 0.565], ["N", 0.9992, 0.837, 0.564], ["N", 0.004, 0.335, 0.5623], ["Ga", 0.1674, 0.667, 0.5236], ["Ga", 0.3322, 0.9994, 0.5238], ["Ga", 0.1668, 0.1663, 0.5241], ["Ga", 0.3348, 0.5015, 0.5239], ["Ga", 0.4998, 0.8325, 0.5235], ["Ga", 0.5008, 0.3346, 0.5246], ["Ga", 0.6663, 0.6668, 0.5245], ["Ga", 0.8348, 0.002, 0.5252], ["Ga", 0.67, 0.1691, 0.524], ["Ga", 0.8329, 0.5001, 0.5244], ["Ga", 0.9996, 0.8343, 0.524], ["Ga", 0.9996, 0.3327, 0.5233], ["N", 0.0, 0.5, 0.5108], ["N", 0.1667, 0.8333, 0.5108], ["N", 0.0, 0.0, 0.5108], ["N", 0.1667, 0.3333, 0.5108], ["N", 0.3333, 0.6667, 0.5108], ["N", 0.3333, 0.1667, 0.5108], ["N", 0.5, 0.5, 0.5108], ["N", 0.6667, 0.8333, 0.5108], ["N", 0.5, 0.0, 0.5108], ["N", 0.6667, 0.3333, 0.5108], ["N", 0.8333, 0.6667, 0.5108], ["N", 0.8333, 0.1667, 0.5108], ["Ga", 0.0, 0.5, 0.4705], ["Ga", 0.1667, 0.8333, 0.4705], ["Ga", 0.0, 0.0, 0.4705], ["Ga", 0.1667, 0.3333, 0.4705], ["Ga", 0.3333, 0.6667, 0.4705], ["Ga", 0.3333, 0.1667, 0.4705], ["Ga", 0.5, 0.5, 0.4705], ["Ga", 0.6667, 0.8333, 0.4705], ["Ga", 0.5, 0.0, 0.4705], ["Ga", 0.6667, 0.3333, 0.4705], ["Ga", 0.8333, 0.6667, 0.4705], ["Ga", 0.8333, 0.1667, 0.4705], ["N", 0.1667, 0.6667, 0.4573], ["N", 0.3333, 1.0, 0.4573], ["N", 0.1667, 0.1667, 0.4573], ["N", 0.3333, 0.5, 0.4573], ["N", 0.5, 0.8333, 0.4573], ["N", 0.5, 0.3333, 0.4573], ["N", 0.6667, 0.6667, 0.4573], ["N", 0.8333, 1.0, 0.4573], ["N", 0.6667, 0.1667, 0.4573], ["N", 0.8333, 0.5, 0.4573], ["N", 0.0, 0.8333, 0.4573], ["N", 1.0, 0.3333, 0.4573], ["Ga", 0.1667, 0.6667, 0.4171], ["Ga", 0.3333, 1.0, 0.4171], ["Ga", 0.1667, 0.1667, 0.4171], ["Ga", 0.3333, 0.5, 0.4171], ["Ga", 0.5, 0.8333, 0.4171], ["Ga", 0.5, 0.3333, 0.4171], ["Ga", 0.6667, 0.6667, 0.4171], ["Ga", 0.8333, 1.0, 0.4171], ["Ga", 0.6667, 0.1667, 0.4171], ["Ga", 0.8333, 0.5, 0.4171], ["Ga", 0.0, 0.8333, 0.4171], ["Ga", 1.0, 0.3333, 0.4171], ["N", 0.0, 0.5, 0.4039], ["N", 0.1667, 0.8333, 0.4039], ["N", 0.0, 0.0, 0.4039], ["N", 0.1667, 0.3333, 0.4039], ["N", 0.3333, 0.6667, 0.4039], ["N", 0.3333, 0.1667, 0.4039], ["N", 0.5, 0.5, 0.4039], ["N", 0.6667, 0.8333, 0.4039], ["N", 0.5, 0.0, 0.4039], ["N", 0.6667, 0.3333, 0.4039], ["N", 0.8333, 0.6667, 0.4039], ["N", 0.8333, 0.1667, 0.4039], ["Ga", 0.0, 0.5, 0.3636], ["Ga", 0.1667, 0.8333, 0.3636], ["Ga", 0.0, 0.0, 0.3636], ["Ga", 0.1667, 0.3333, 0.3636], ["Ga", 0.3333, 0.6667, 0.3636], ["Ga", 0.3333, 0.1667, 0.3636], ["Ga", 0.5, 0.5, 0.3636], ["Ga", 0.6667, 0.8333, 0.3636], ["Ga", 0.5, 0.0, 0.3636], ["Ga", 0.6667, 0.3333, 0.3636], ["Ga", 0.8333, 0.6667, 0.3636], ["Ga", 0.8333, 0.1667, 0.3636], ["N", 0.1667, 0.6667, 0.3504], ["N", 0.3333, 1.0, 0.3504], ["N", 0.1667, 0.1667, 0.3504], ["N", 0.3333, 0.5, 0.3504], ["N", 0.5, 0.8333, 0.3504], ["N", 0.5, 0.3333, 0.3504], ["N", 0.6667, 0.6667, 0.3504], ["N", 0.8333, 1.0, 0.3504], ["N", 0.6667, 0.1667, 0.3504], ["N", 0.8333, 0.5, 0.3504], ["N", 0.0, 0.8333, 0.3504], ["N", 1.0, 0.3333, 0.3504], ["H", 0.3333, 1.0, 0.3294], ["H", 0.1667, 0.1667, 0.3294], ["H", 0.3333, 0.5, 0.3294], ["H", 0.5, 0.8333, 0.3294], ["H", 0.6667, 0.6667, 0.3294], ["H", 0.6667, 0.1667, 0.3294], ["H", 0.8333, 0.5, 0.3294], ["H", 0.0, 0.8333, 0.3294], ["H", 1.0, 0.3333, 0.3294], ["Ga", 0.995, 0.4968, 0.999], ["Ga", 0.1643, 0.8306, 0.0002], ["Ga", 0.9982, 0.9983, 0.0018], ["Ga", 0.1685, 0.3315, 0.0008], ["Ga", 0.3279, 0.6613, 0.0007], ["Ga", 0.3262, 0.164, 0.9978], ["Ga", 0.4982, 0.5029, 0.9987], ["Ga", 0.6692, 0.832, 0.0012], ["Ga", 0.4949, 0.9935, 0.0], ["Ga", 0.6581, 0.3244, 0.9978], ["Ga", 0.8295, 0.6578, 0.0021], ["Ga", 0.8332, 0.166, 0.0016], ["N", 0.1633, 0.6646, 0.0132], ["N", 0.3304, 0.9986, 0.013], ["N", 0.1637, 0.1617, 0.0138], ["N", 0.3344, 0.5014, 0.0141], ["N", 0.4991, 0.8285, 0.0124], ["N", 0.4936, 0.3326, 0.0113], ["N", 0.6655, 0.6648, 0.0135], ["N", 0.8326, 0.9974, 0.0147], ["N", 0.6625, 0.1608, 0.0129], ["N", 0.8255, 0.489, 0.0135], ["N", 0.9971, 0.8297, 0.013], ["N", 0.0017, 0.3337, 0.0129], ["Ga", 0.166, 0.6663, 0.0533], ["Ga", 0.333, 0.0004, 0.053], ["Ga", 0.1672, 0.1663, 0.0536], ["Ga", 0.3342, 0.5005, 0.0536], ["Ga", 0.4999, 0.8329, 0.0532], ["Ga", 0.499, 0.3333, 0.0522], ["Ga", 0.6659, 0.666, 0.0536], ["Ga", 0.8334, 0.9998, 0.0542], ["Ga", 0.6659, 0.1664, 0.0531], ["Ga", 0.832, 0.4973, 0.0533], ["Ga", 0.0, 0.833, 0.0535], ["Ga", 0.0009, 0.3341, 0.0531], ["N", 0.0, 0.5, 0.0666], ["N", 0.1667, 0.8333, 0.0666], ["N", 0.0, 0.0, 0.0666], ["N", 0.1667, 0.3333, 0.0666], ["N", 0.3333, 0.6667, 0.0666], ["N", 0.3333, 0.1667, 0.0666], ["N", 0.5, 0.5, 0.0666], ["N", 0.6667, 0.8333, 0.0666], ["N", 0.5, 0.0, 0.0666], ["N", 0.6667, 0.3333, 0.0666], ["N", 0.8333, 0.6667, 0.0666], ["N", 0.8333, 0.1667, 0.0666], ["Ga", 0.0, 0.5, 0.1069], ["Ga", 0.1667, 0.8333, 0.1069], ["Ga", 0.0, 0.0, 0.1069], ["Ga", 0.1667, 0.3333, 0.1069], ["Ga", 0.3333, 0.6667, 0.1069], ["Ga", 0.3333, 0.1667, 0.1069], ["Ga", 0.5, 0.5, 0.1069], ["Ga", 0.6667, 0.8333, 0.1069], ["Ga", 0.5, 0.0, 0.1069], ["Ga", 0.6667, 0.3333, 0.1069], ["Ga", 0.8333, 0.6667, 0.1069], ["Ga", 0.8333, 0.1667, 0.1069], ["N", 0.1667, 0.6667, 0.1201], ["N", 0.3333, 1.0, 0.1201], ["N", 0.1667, 0.1667, 0.1201], ["N", 0.3333, 0.5, 0.1201], ["N", 0.5, 0.8333, 0.1201], ["N", 0.5, 0.3333, 0.1201], ["N", 0.6667, 0.6667, 0.1201], ["N", 0.8333, 1.0, 0.1201], ["N", 0.6667, 0.1667, 0.1201], ["N", 0.8333, 0.5, 0.1201], ["N", 0.0, 0.8333, 0.1201], ["N", 1.0, 0.3333, 0.1201], ["Ga", 0.1667, 0.6667, 0.1603], ["Ga", 0.3333, 1.0, 0.1603], ["Ga", 0.1667, 0.1667, 0.1603], ["Ga", 0.3333, 0.5, 0.1603], ["Ga", 0.5, 0.8333, 0.1603], ["Ga", 0.5, 0.3333, 0.1603], ["Ga", 0.6667, 0.6667, 0.1603], ["Ga", 0.8333, 1.0, 0.1603], ["Ga", 0.6667, 0.1667, 0.1603], ["Ga", 0.8333, 0.5, 0.1603], ["Ga", 0.0, 0.8333, 0.1603], ["Ga", 1.0, 0.3333, 0.1603], ["N", 0.0, 0.5, 0.1735], ["N", 0.1667, 0.8333, 0.1735], ["N", 0.0, 0.0, 0.1735], ["N", 0.1667, 0.3333, 0.1735], ["N", 0.3333, 0.6667, 0.1735], ["N", 0.3333, 0.1667, 0.1735], ["N", 0.5, 0.5, 0.1735], ["N", 0.6667, 0.8333, 0.1735], ["N", 0.5, 0.0, 0.1735], ["N", 0.6667, 0.3333, 0.1735], ["N", 0.8333, 0.6667, 0.1735], ["N", 0.8333, 0.1667, 0.1735], ["Ga", 0.0, 0.5, 0.2138], ["Ga", 0.1667, 0.8333, 0.2138], ["Ga", 0.0, 0.0, 0.2138], ["Ga", 0.1667, 0.3333, 0.2138], ["Ga", 0.3333, 0.6667, 0.2138], ["Ga", 0.3333, 0.1667, 0.2138], ["Ga", 0.5, 0.5, 0.2138], ["Ga", 0.6667, 0.8333, 0.2138], ["Ga", 0.5, 0.0, 0.2138], ["Ga", 0.6667, 0.3333, 0.2138], ["Ga", 0.8333, 0.6667, 0.2138], ["Ga", 0.8333, 0.1667, 0.2138], ["N", 0.1667, 0.6667, 0.227], ["N", 0.3333, 1.0, 0.227], ["N", 0.1667, 0.1667, 0.227], ["N", 0.3333, 0.5, 0.227], ["N", 0.5, 0.8333, 0.227], ["N", 0.5, 0.3333, 0.227], ["N", 0.6667, 0.6667, 0.227], ["N", 0.8333, 1.0, 0.227], ["N", 0.6667, 0.1667, 0.227], ["N", 0.8333, 0.5, 0.227], ["N", 0.0, 0.8333, 0.227], ["N", 1.0, 0.3333, 0.227], ["H", 0.3333, 1.0, 0.248], ["H", 0.1667, 0.1667, 0.248], ["H", 0.3333, 0.5, 0.248], ["H", 0.5, 0.8333, 0.248], ["H", 0.6667, 0.6667, 0.248], ["H", 0.6667, 0.1667, 0.248], ["H", 0.8333, 0.5, 0.248], ["H", 0.0, 0.8333, 0.248], ["H", 1.0, 0.3333, 0.248], ["O", 0.7479, 0.4986, 0.8362], ["O", 0.6589, 0.9985, 0.8681], ["O", 0.3013, 0.9643, 0.9189], ["Sn", 0.1017, 0.607, 0.7394], ["Sn", 0.1728, 0.263, 0.8896], ["Si", 0.347, 0.1747, 0.8392], ["Sn", 0.6268, 0.9011, 0.9054], ["O", 0.1319, 0.6586, 0.9149], ["O", 0.7069, 0.1085, 0.7101], ["O", 0.8957, 0.1413, 0.6728], ["Sn", 0.9548, 0.9973, 0.6713], ["Si", 0.5347, 0.4095, 0.9018], ["O", 0.0204, 0.2546, 0.8168], ["Si", 0.8209, 0.4049, 0.8365], ["O", 0.4953, 0.5301, 0.618], ["O", 0.17, 0.122, 0.6654], ["O", 0.015, 0.4692, 0.7695], ["Sn", 0.49, 0.8618, 0.637], ["Si", 0.8465, 0.3889, 0.7741], ["O", 0.4921, 0.2524, 0.6679], ["O", 0.5767, 0.7327, 0.7167], ["O", 0.6495, 0.7355, 0.9043], ["O", 0.7082, 0.0333, 0.8121], ["O", 0.7454, 0.2617, 0.8548], ["O", 0.5319, 0.7654, 0.7831], ["Sn", 0.8399, 0.1048, 0.8437], ["O", 0.6161, 0.2805, 0.9616], ["O", 0.8247, 0.3474, 0.8064], ["O", 0.6687, 0.5085, 0.9197], ["O", 0.4101, 0.1605, 0.7607], ["O", 0.3545, 0.9589, 0.6484], ["O", 0.2723, 0.3262, 0.7883], ["Sn", 0.8183, 0.4976, 0.6844], ["O", 0.6646, 0.3216, 0.6161], ["Si", 0.5859, 0.4636, 0.8382], ["Si", 0.04, 0.3689, 0.6258], ["O", 0.1459, 0.3892, 0.9179], ["O", 0.8252, 0.0094, 0.9189], ["O", 0.9855, 0.4922, 0.8468], ["O", 0.9836, 0.9902, 0.7122], ["O", 0.2942, 0.648, 0.74], ["O", 0.4376, 0.9448, 0.7424], ["Sn", 0.1254, 0.4466, 0.8308], ["Sn", 0.3262, 0.489, 0.9422], ["O", 0.2082, 0.2317, 0.7266], ["Si", 0.3907, 0.0543, 0.7368], ["O", 0.4579, 0.9578, 0.9624], ["O", 0.5371, 0.0154, 0.6101], ["O", 0.2335, 0.3317, 0.9668], ["Sn", 0.3007, 0.7958, 0.9378], ["Sn", 0.0589, 0.4767, 0.8942], ["Si", 0.8517, 0.0142, 0.9512], ["O", 0.491, 0.5185, 0.7603], ["O", 0.042, 0.0127, 0.6168], ["O", 0.7694, 0.8385, 0.6663], ["O", 0.4853, 0.6985, 0.6593], ["O", 0.145, 0.8127, 0.9615], ["O", 0.5619, 0.5794, 0.823], ["O", 0.4814, 0.3699, 0.7178], ["O", 0.3732, 0.438, 0.6772], ["Sn", 0.337, 0.239, 0.689], ["Sn", 0.5597, 0.5638, 0.7001], ["O", 0.5886, 0.0682, 0.9135], ["O", 0.807, 0.6251, 0.9649], ["Sn", 0.4743, 0.1265, 0.9401], ["O", 0.3231, 0.0643, 0.7095], ["O", 0.7574, 0.5999, 0.715], ["O", 0.3008, 0.64, 0.962], ["Sn", 0.1271, 0.9655, 0.9359], ["O", 0.552, 0.4566, 0.8702], ["Sn", 0.5745, 0.1345, 0.8766], ["Sn", 0.4943, 0.799, 0.7438], ["Sn", 0.5289, 0.1605, 0.6375], ["Si", 0.0439, 0.1128, 0.7347], ["O", 0.34, 0.6848, 0.6163], ["O", 0.1226, 0.4296, 0.6553], ["O", 0.3835, 0.3957, 0.9112], ["O", 0.2027, 0.4724, 0.8683], ["O", 0.0443, 0.0587, 0.7659], ["O", 0.5175, 0.5674, 0.9609], ["Sn", 0.3232, 0.5146, 0.6419], ["Sn", 0.9364, 0.5976, 0.9357], ["O", 0.7911, 0.7692, 0.7757], ["O", 0.3022, 0.1174, 0.9602], ["O", 0.9415, 0.5907, 0.6535], ["O", 0.0238, 0.4926, 0.612], ["O", 0.666, 0.5504, 0.6672], ["O", 0.0248, 0.8522, 0.6585], ["Sn", 0.1055, 0.1363, 0.8034], ["O", 0.6212, 0.0496, 0.6591], ["O", 0.9427, 0.7801, 0.9239], ["O", 0.8785, 0.452, 0.9047], ["O", 0.1258, 0.0899, 0.9074], ["O", 0.707, 0.9752, 0.7533], ["O", 0.8332, 0.693, 0.617], ["O", 0.9922, 0.0056, 0.9618], ["O", 0.2356, 0.0762, 0.8158], ["Sn", 0.7105, 0.6876, 0.9381], ["O", 0.9507, 0.1896, 0.7363], ["O", 0.0542, 0.7526, 0.7494], ["O", 0.2753, 0.584, 0.8089], ["O", 0.8421, 0.1388, 0.9651], ["O", 0.3546, 0.1536, 0.6146], ["O", 0.9606, 0.5109, 0.7113], ["O", 0.4842, 0.3096, 0.825], ["Si", 0.7851, 0.1329, 0.7391], ["O", 0.9069, 0.2195, 0.6165], ["Sn", 0.7473, 0.9065, 0.7904], ["Sn", 0.4262, 0.5584, 0.7948], ["Si", 0.9733, 0.7237, 0.6358], ["O", 0.7219, 0.8555, 0.9626], ["O", 0.4075, 0.086, 0.855], ["Sn", 0.6644, 0.6919, 0.6388], ["O", 0.7721, 0.3063, 0.673], ["O", 0.4278, 0.7661, 0.9138], ["O", 0.7796, 0.4866, 0.768], ["O", 0.5142, 0.2504, 0.903], ["O", 0.2617, 0.2397, 0.8555], ["O", 0.11, 0.7955, 0.6148], ["O", 0.7644, 0.2435, 0.7571], ["O", 0.1845, 0.3689, 0.6121], ["Si", 0.7583, 0.1537, 0.6781], ["Sn", 0.8498, 0.6718, 0.7513], ["O", 0.9806, 0.2198, 0.8722], ["Sn", 0.3721, 0.3169, 0.7539], ["Sn", 0.1986, 0.9984, 0.636], ["O", 0.6466, 0.835, 0.6153], ["O", 0.9155, 0.988, 0.8201], ["O", 0.9806, 0.4929, 0.9621]]}, "definitions": "The barrier for holes is the channel's valence edge less the insulator's, and that for electrons is the insulator's conduction edge less the channel's. By our own rule, the glass's valence edge passes over one filled level for every 20 anions, which in oxides usually puts it 0.2 to 0.7 eV under the highest, and with nitrogen can put it further. Its conduction edge passes over up to as many empty levels that are spread over fewer than ten atoms.", "run_times": ["r²SCAN and HSE06 on the channel's crystal (4 atoms): 11 s on 16 vCPUs (Intel Xeon).", "melt, quench and vibrations of the glass with PET-MAD, 6 runs (111 atoms): 2,125 to 2,832 s each on 4 vCPUs (AMD EPYC).", "r²SCAN relaxation of the glass in the DFT code, 6 runs (111 atoms): 274 to 1,076 s each on 16 vCPUs (AMD EPYC, Intel Xeon).", "levels of the glass in the DFT code, once with HSE06 and twice with dielectric-dependent PBE0, 6 runs (111 atoms): 330 to 627 s each on 16 vCPUs (AMD EPYC, Intel Xeon).", "melt and quench of the insulator on the channel with PET-MAD, 10 runs (297 atoms): 1,332 to 1,778 s each on 16 vCPUs (AMD EPYC).", "r²SCAN relaxation of the stack in the DFT code, 10 runs (387 atoms): 446 to 1,909 s each on 16 vCPUs (AMD EPYC, Intel Xeon)."]}